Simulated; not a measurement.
{"formula": "Hf2PdH2", "space_group": "I4/mmm", "property": "optical response and colour of a metal", "method": {"name": "r²SCAN", "program": "dft", "known_error": "In our tests on 21 metals, its reflectance near 633 nm missed the measured one by 4 percentage points in the median, but by 19 to 28 in copper, TiN and AuAl₂, and in an earlier test by 38 in VN."}, "notes": ["The spectrum is that of independent particles, without local fields or spin–orbit coupling. The free electrons' damping isn't calculated, but taken as 0.1 eV. The transitions between bands are smeared by 0.1 eV, and their lifetimes, which would smooth peaks and dips, are left out.", "A reflectance is a flat surface's at normal incidence, and the colour is that of its mirror reflection in daylight. They and ε are means over polarisations. The film is free-standing and has that mean ε, and the sunlight is AM1.5G. The sphere is far smaller than the wavelength, and a value for a range is a mean over photon energy. The dip is the lowest clear local minimum from 390 to 750 nm, and its place is only rough.", "The lowest plasmon is taken as the first energy at which ε₁ rises through zero with an ε₂ under 2, or under 5 if that zero is sharp. The strongest peak of energy loss can lie far higher. Over 8 eV ε₁ often grazes zero, so the plasmon can be many eV wide, and another zero could have counted. Its energy hasn't been tested against measurement."], "values": {"unscreened_plasma_energy_of_free_electrons_eV": 5.1, "least_unscreened_plasma_energy_over_polarisations_eV": 4.94, "polarisation_of_plasmon_and_onset": "none, as they are those of the mean ε", "lowest_plasmon_eV": 16.17, "interband_onset_eV": null, "reflectance_percent": {"450 nm": 30, "550 nm": 39, "633 nm": 48, "650 nm": 50}, "permittivity_at_633_nm": {"ε1": -2.7, "ε2": 9.8}, "dip_in_reflectance": {"wavelength_nm": 440, "reflectance_percent": 30}, "interband_ε2": {"0.5 eV": 42, "0.75 eV": 31, "1 eV": 22, "1.25 eV": 19, "1.5 eV": 11, "2 eV": 9.0, "3 eV": 7.9, "5 eV": 9.4}, "plasmonic_quality_−ε1/ε2_at_633_nm": 0.28, "colour_CIELAB": {"L*": 69, "a*": 4, "b*": 11, "C*": 12}, "sunlight_absorbed_by_an_opaque_piece_percent": 45, "daylight_through_a_10_nm_film_percent": 46, "width_of_hyperbolic_range_eV": 0.0, "absorption_of_a_small_sphere_in_water_um2_per_um3": {"400 to 700 nm": 22, "700 to 1350 nm": 8.6}, "mean_interband_ε2_from_800_to_2500_nm": 24}, "structure": {"cell": {"a": 3.201, "c": 12.17}, "sites": [["Hf", "4e", 0, 0, 0.3576], ["Pd", "2a", 0, 0, 0], ["H", "4d", 0, 0.5, 0.25]], "relaxed_in": "r²SCAN", "starting_structure": "a calculated one from the Materials Project"}, "ground_state": {"method": "r²SCAN", "program": "dft", "energy_above_hull_meV_per_atom": 51, "magnetic_order": "none"}, "notes_on_the_results": {"notes": ["The DFT code found the electrons' ground state again for the spectrum, with its own PAW datasets, at the structure that an earlier build had relaxed. The spectrum's ε₁ includes, at each photon energy, the part from the empty bands above those that are summed, and from the atoms' cores where their datasets allow that.", "The free electrons' plasma energy is 5.10 eV (5.2 across c and 4.9 along c). The mean ε₁ first rises through zero at 2.28 eV, but with an ε₂ of 8.0 that is too damped to count as a plasmon. The lowest zero that is sharp, or has little loss, is the plasmon at 16.17 eV.", "Up to 8 eV, the mean ε₂ of the transitions between bands has a local peak of 11 at 4.4 eV. It is already over 1 at 0.3 eV, the lowest energy that is looked at, so no onset is given. A clear window, in which it stays under 1 just above the plasmon, is looked for only where the plasmon lies under 5 eV.", "At 633 nm, depending on the polarisation, it reflects 51% across c and 42% along c, a contrast of 10 points by the unrounded values.", "Between 0.5 and 5 eV, a small sphere of it in water absorbs with its most prominent peak at 2.32 eV, where its cross-section for each volume is 25 μm² per μm³ and ε is 1.1 + 6.4i for the polarisation that absorbs most. By 5 eV that cross-section has risen further, to 38. The sphere's plasmon needs ε₁ near −3.5 and a small ε₂.", "From 6.74 eV to 7.42 eV, ε₁ is negative for one polarisation and positive for another, and that is the widest of several such stretches. But to count as hyperbolic it has to be larger in size than ε₂ in both, and no such range is 0.05 eV wide. Within that stretch it comes nearest at 7.20 eV, where ε is −2.0 + 5.9i across c and 1.7 + 6.1i along c.", "ε₁ only grazes zero at the plasmon of 16.17 eV, so a small change in ε₁ would remove that crossing. At energies just above the plasmon it stays under 0.05, and it turns negative again at 16.52 eV. Its widest positive stretch after that is from 17.87 eV to the spectrum's end, at 24.00 eV."]}, "run_times": {"this_property": ["r²SCAN single point with independent-particle optics (5 atoms, 1,125 k-points, 37 empty bands, k·p interpolation between the k-points): 9 s on 16 vCPUs (Intel Xeon)."]}}